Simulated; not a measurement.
{"formula": "Ru4Al3B2", "space_group": "P4/mmm", "property": "dilute substitutional solute", "of": {"solute": "Si"}, "method": {"name": "r²SCAN supercell, relaxed in a fixed cell and corrected for its strain", "program": "dft", "known_error": "In pure non-magnetic metals, plain r²SCAN missed 22 measured heats of solution by 0.13 eV on average and up to 0.5, 32 changes of volume by 0.6 Å³ and up to 3.8, with transition metals' the worst, and 18 bindings with a vacancy by 0.07 eV and up to 0.2, and all three heats at saturation were 0.3 to 0.7 eV too high; no compound was checked."}, "notes": ["One atom of Si took the place of one of Al or B or Ru in a supercell of 72 atoms that repeats every 10.3 Å, and the atoms were relaxed in the fixed cell. Each of six unlike sites was calculated.", "An element's sites are numbered in the order in which the structure lists them."], "values": {"replaces": "Al", "site": ["Al", "1d", 0.5, 0.5, 0.5], "heat_of_solution_from_its_element_eV": -1.44, "chemical_potential_of_the_replaced_atom_for_that_heat_from_its_element_eV": -1.45, "heat_of_solution_at_saturation_eV": -0.16, "change_of_volume_Å3_per_solute_atom": -3.0}, "structure": {"cell": {"a": 8.484, "c": 2.926}, "sites": [["Ru", "4j", 0.3239, 0.3239, 0], ["Ru", "4l", 0.2551, 0, 0], ["Al", "1b", 0, 0, 0.5], ["Al", "1d", 0.5, 0.5, 0.5], ["Al", "4o", 0.1536, 0.5, 0.5], ["B", "4k", 0.1942, 0.1942, 0.5]], "relaxed_in": "r²SCAN", "starting_structure": "a calculated one from the Materials Project"}, "ground_state": {"method": "r²SCAN", "program": "dft", "energy_above_hull_meV_per_atom": 0, "magnetic_order": "none"}, "notes_on_the_results": {"notes": ["Its heat of solution on Al2 is −1.44 eV, counted from Si (space group Fd-3m), so dissolving it gives off heat. That is for the growth of the host that favours the solute most, with a chemical potential, counted from the element at 0 K, of −1.45 eV for Al, in equilibrium with elemental Ru and solid RuB (structure by analogy). The heat would be −0.78 eV on Al3, −0.29 eV on Al1, −0.29 eV on B, 1.74 eV on Ru1 and 1.90 eV on Ru2, in the growth that favours each. So those differences needn't be site preferences. The Si prefers the site of Al2 to that of B by 1.19 eV where the host is grown poorest in Al, the site of Al2 to that of B by 1.13 eV where it is poorest in B, and the site of Al2 to that of B by 1.14 eV where it is poorest in Ru. At saturation the heat on Al2 is −0.16 eV, with chemical potentials, counted from the elements at 0 K, of −0.53 eV for Si and −0.69 eV for Al, in equilibrium with solid RuB₂ from the Materials Project and solid Ru₂AlSi from OQMD. That heat depends on how stable solid Ru₂AlSi really is, for which only a predicted structure was used. With little or no cost even then, it may dissolve far beyond the dilute limit, or form a compound that isn't listed.", "With the Si on Al2, relaxing moves the nearest atoms: 8 Ru by 0.04 Å inwards; 6 Al by 0.03 Å outwards. The Si stays on the site, and as nearest neighbours has 8 Ru at 2.53 Å and 6 Al at 2.96 Å. By the cell's stress and the host's bulk modulus, each atom of Si would shrink the crystal by 3.0 Å³, or 25% of a mean atom's volume. This state has no moments, and no run started with one on the solute.", "On Al3 the Si would change the volume by −1.5 Å³, and has 8 Ru at 2.46 to 2.88 Å, 4 Al at 2.61 to 2.96 Å and 2 B at 2.66 Å. On Al1 it would change the volume by −0.2 Å³, and has 4 B at 2.33 Å and 8 Ru at 2.57 Å. On B it would change the volume by +7.9 Å³, and has 6 Ru at 2.23 to 2.34 Å and 3 Al at 2.43 to 2.67 Å. On Ru1 it would change the volume by −1.4 Å³, and has 2 B at 2.19 Å and 4 Al at 2.64 Å.", "No site between the atoms was calculated. Each cell was relaxed again after the Si had been pushed 0.3 Å off its place, so that no symmetry could hold it. That gained no more than 0.02 eV. A lower form may still have been missed. Zero-point motion and the entropy of vibrations are left out."]}, "run_times": {"this_property": ["Choice of a supercell: 2 s on 16 vCPUs (AMD EPYC).", "r²SCAN single point, 15 runs: from 11 s (18 atoms, 768 k-points) to 2.2 min (72 atoms, 192 k-points) on 16 vCPUs (AMD EPYC), summing to 16 min.", "r²SCAN relaxation in a fixed cell, 18 runs (72 atoms, 3×3×3 k-mesh): from 19 s (4 steps) to 85 s (8 steps) on 16 vCPUs (AMD EPYC), summing to 14 min.", "Together these used 8.2 vCPU-hours.", "Its runs, timed or not, include those on the perfect crystal, but not any shared ones behind its elements' energies and its competing phases."]}}